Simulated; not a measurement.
{"formula": "FeCo4Ir", "space_group": "P4/mmm", "property": "orbital make-up of the electronic states", "method": {"name": "r²SCAN, with Löwdin's projections of the states", "program": "our DFT code", "known_error": "In our tests on 61 crystals, our DFT code and VASP agreed within 0.05 eV on a centre and 1 point on a share nine times in ten, but another choice of orbitals often changes a share by 10 to 60% of itself, and typically moves a centre by 0.1 eV, or by 0.3 for an early metal's d and 0.7 for a metal's p."}, "notes": ["Our DFT code projects the states on free atoms' orbitals, made orthogonal by Löwdin's method, and our own script averages over energy, so counts and shares are approximate.", "A shell's centre is the mean energy of the middle 80% of its filled states, over all its element's atoms, and its marks are the means around their 10% and 90% points. Its count includes its share of the bonds, so a formally empty shell has one too.", "Energies are from the Fermi level, and states are counted down to −12 eV. A shell may have gaps between its marks, so its centre is a mean and needn't be a level. Weight in a distant band can pull a mark far out, and the centre too.", "Densities of states are of both spins, and are converged to about 5%, except beside narrow peaks and in dips. Those at the Fermi level are averaged over about 0.1 eV, so beside a steep edge they take in its tail.", "The rest of the states lies in shells that aren't named, such as most elements' outer s, or in no orbital, as between the atoms. Most metals' empty p shells aren't projected on, so their neighbours' counts and shares take in part of that weight.", "These states are calculated without spin–orbit coupling, which would split Ir 5d.", "The remaining notes are on the crystal's structure and ground state.", "r²SCAN puts the magnetic metals Cr, Fe and Co too low in energy beside many of their compounds, so one that has been made can seem unstable, most of all where that element is among its competing phases.", "The magnetic orders were compared without spin–orbit coupling, which is strong on Ir, and can change which is lowest.", "r²SCAN can give a metal moments that are too large, or that the real one lacks, and can choose the wrong order."], "caution": "The crystal's structure or ground state is in some doubt; see the notes after the results.", "structure": {"cell": {"a": 2.84, "c": 8.798}, "sites": [["Fe", "1a", 0, 0, 0], ["Co", "2g", 0, 0, 0.3175], ["Co", "2h", 0.5, 0.5, 0.1607], ["Ir", "1d", 0.5, 0.5, 0.5]], "relaxed_in": "r²SCAN", "starting_structure": "a calculated one from the Alexandria database"}, "values": {"filled_shells": {"Fe 3d": {"electrons_per_atom": 6.7, "centre_eV": -3.35, "lower_mark_eV": -5.4, "upper_mark_eV": -1.5}, "Co 3d": {"electrons_per_atom": 7.7, "centre_eV": -3.18, "lower_mark_eV": -5.3, "upper_mark_eV": -1.2}, "Ir 5d": {"electrons_per_atom": 8.1, "centre_eV": -3.58, "lower_mark_eV": -6.1, "upper_mark_eV": -0.9}}, "states_at_the_fermi_level_per_eV_per_atom": 0.66, "mean_states_per_eV_per_atom_in_ranges_from_the_fermi_level": {"−1.5 to 0 eV": 0.7, "−0.3 to 0 eV": 0.67, "0 to 0.3 eV": 0.77, "0 to 1.5 eV": 1.18}, "shares_at_the_fermi_level_percent": {"Co 3d": 68, "Ir 5d": 13, "Fe 3d": 8, "the rest": 12}, "states_at_the_fermi_level_per_eV_per_atom_of_its_element": {"Fe 3d": 0.3, "Co 3d": 0.67, "Ir 5d": 0.5}}, "ground_state": {"method": "r²SCAN", "program": "our DFT code", "energy_above_hull_meV_per_atom": 23, "magnetic_order": "ferromagnetic"}, "notes_on_the_results": {"notes": ["Within 1.5 eV of the Fermi level the density of states, per eV and atom and averaged over about 0.1 eV, is highest (1.81) at +1.35 eV. Within 1.5 eV of the Fermi level it is lowest (0.62) at −0.40 eV.", "The remaining notes are on the crystal's structure and ground state.", "The crystal's relaxation moved far from the starting structure.", "The crystal's relaxation began in space group Pmmm with 6 atoms in the primitive cell, and ended within 0.03 Å of the higher symmetry of space group P4/mmm."]}, "run_times": {"this_property": ["Our DFT code, r²SCAN single point with density of states (6 atoms, 576 k-points, 4,232-point k-mesh for the density of states, spin-polarised): 53 s on 16 vCPUs (Intel Xeon)."]}}